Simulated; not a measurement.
{"formula": "Rb3LiPa2Te6", "space_group": "C2/m", "property": "orbital make-up of the electronic states", "method": {"name": "r²SCAN+rVV10, with Löwdin's projections of the states", "program": "our DFT code", "known_error": "In our tests on 61 crystals, our DFT code and VASP agreed within 0.05 eV on a centre and 1 point on a share nine times in ten, but another choice of orbitals often changes a share by 10 to 60% of itself, and typically moves a centre by 0.1 eV, or by 0.3 for an early metal's d and 0.7 for a metal's p."}, "notes": ["Our DFT code projects the states on free atoms' orbitals, made orthogonal by Löwdin's method, and our own script averages over energy, so counts and shares are approximate.", "A shell's centre is the mean energy of the middle 80% of its filled states, over all its element's atoms, and its marks are the means around their 10% and 90% points. Its count includes its share of the bonds, so a formally empty shell has one too.", "Energies are from the valence-band top, and states are counted down to −12 eV, or −17 for Rb 4p, Pa 6d, Te 5s and Te 5p. A shell may have gaps between its marks, so its centre is a mean and needn't be a level. Weight in a distant band can pull a mark far out, and the centre too.", "In reality the 5f states of Pa are much changed by spin–orbit coupling and by correlation, which are left out, so their figures are only a rough guide.", "The shares of the highest filled and the lowest empty state are means over any states that are degenerate with them. Those within 0.3 eV can differ, since a flatter band nearby can outweigh that state.", "The rest of the states lies in shells that aren't named, such as most elements' outer s, or in no orbital, as between the atoms. Most metals' empty p shells aren't projected on, so their neighbours' counts and shares take in part of that weight.", "The d shell of Pa is wide enough to take in part of the neighbours' states, so its weight in the filled states can be too high.", "These states are calculated without spin–orbit coupling, which would split Rb 4p and Te 5p.", "The remaining notes are on the crystal's structure and ground state.", "Few compounds of Pa have been made, so a missing competing phase is likelier than usual.", "A partly filled 5f shell has several states in r²SCAN, and a calculation can end in one that is up to 0.1 eV per atom above the lowest, with another gap and another ranking of the magnetic orders.", "With moments on an open 5f shell, the gap in r²SCAN+rVV10 was typically one to two thirds of HSE06's in our tests, both without spin–orbit coupling, which may narrow them.", "With spin–orbit coupling a gap in r²SCAN+rVV10 is usually too narrow, so it needn't be nearer the real one than the gap without.", "r²SCAN+rVV10 can choose the wrong magnetic order, or give one to a crystal that really has none."], "caution": "The crystal's structure or ground state is in some doubt; see the notes after the results.", "values": {"filled_shells": {"Rb 4p": {"electrons_per_atom": 6.0, "centre_eV": -11.83, "lower_mark_eV": -12.0, "upper_mark_eV": -11.4}, "Pa 6d": {"electrons_per_atom": 2.5, "centre_eV": null, "lower_mark_eV": null, "upper_mark_eV": -1.9}, "Pa 5f": {"electrons_per_atom": 1.8, "centre_eV": -0.67, "lower_mark_eV": -2.2, "upper_mark_eV": 0.0}, "Te 5s": {"electrons_per_atom": 1.7, "centre_eV": -10.61, "lower_mark_eV": -11.4, "upper_mark_eV": -10.1}, "Te 5p": {"electrons_per_atom": 4.7, "centre_eV": -2.24, "lower_mark_eV": -3.4, "upper_mark_eV": -1.3}}, "shares_within_0.3_eV_of_the_valence_band_top_percent": {"Pa 5f": 99}, "shares_within_0.3_eV_of_the_conduction_band_bottom_percent": {"Pa 5f": 81, "Pa 6d": 9, "Te 5p": 6, "Te 5s": 1, "the rest": 4}, "shares_of_the_highest_filled_state_percent": {"Pa 5f": 99, "Te 5p": 1}, "shares_of_the_lowest_empty_state_percent": {"Pa 5f": 61, "Pa 6d": 28, "Te 5p": 4, "the rest": 7}}, "structure": {"cell": {"a": 7.884, "b": 13.661, "c": 8.777, "beta": 107.33}, "sites": [["Rb", "2a", 0, 0, 0], ["Rb", "4g", 0, 0.338, 0], ["Li", "2d", 0, 0.5, 0.5], ["Pa", "4h", 0, 0.1672, 0.5], ["Te", "4i", 0.2268, 0, 0.6996], ["Te", "8j", 0.2381, 0.3294, 0.7026]], "relaxed_in": "r²SCAN+rVV10", "starting_structure": "a calculated one from the Alexandria database"}, "ground_state": {"method": "r²SCAN+rVV10", "program": "our DFT code", "energy_above_hull_meV_per_atom": 15, "magnetic_order": "antiferromagnetic"}, "notes_on_the_results": {"notes": ["Part of Pa 6d lies far down, among the s bands, which pull its lower mark down to −10.6 eV, and can pull its centre too, which comes out at −3.59 eV, so neither is given as a value.", "The highest energy at which Rb 4p holds most of the states is −11.71 eV, and the next band begins 0.35 eV above that.", "The remaining notes are on the crystal's structure and ground state.", "The ground state's moments on protactinium are the spins alone, without the orbital moments that spin–orbit coupling brings. The real moments on protactinium, and their order, may be quite different, or they may vanish."]}, "run_times": {"this_property": ["Our DFT code, r²SCAN+rVV10 single point with density of states (12 atoms, 100 k-points, 567-point k-mesh for the density of states, spin-polarised): 6.8 min on 16 vCPUs (Intel Xeon)."]}}